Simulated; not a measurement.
{"formula": "Sc2SbAs", "space_group": "P6_3/mmc", "property": "band gap", "method": {"name": "HSE06, without phonons or spin–orbit coupling, but for the values that name the coupling", "program": "dft", "known_error": "In our tests HSE06 closed several narrow gaps, of up to 0.3 eV, and an optical one of 0.75 eV. A zero can also be false where the real crystal has a lower symmetry."}, "structure": {"cell": {"a": 3.996, "c": 13.322}, "sites": [["Sc", "4f", "1/3", "2/3", 0.6133], ["Sb", "2c", "1/3", "2/3", 0.25], ["As", "2a", 0, 0, 0]], "relaxed_in": "r²SCAN", "starting_structure": "a calculated one from the Alexandria database"}, "values": {"band_gap_eV": 0.0, "band_gap_with_spin_orbit_eV": 0.0}, "ground_state": {"method": "r²SCAN", "program": "dft", "energy_above_hull_meV_per_atom": 9, "band_gap_eV": 0.0, "band_gap_with_spin_orbit_eV": 0.0, "magnetic_order": "none"}, "notes_on_the_results": {"notes": ["When HSE06 is made self-consistent with spin–orbit coupling, there is still no gap."]}, "run_times": {"this_property": ["HSE06 single point with band energies (8 atoms, 98 k-points, bands at 2 k-points): 26 s on 16 vCPUs (Intel Xeon).", "r²SCAN+SOC single point with band energies (8 atoms, 243 k-points, with a search for the band edges over many further k-points): 11 s on 16 vCPUs (AMD EPYC).", "HSE06+SOC single point with band energies (8 atoms, 98 k-points, bands at 1 k-point): 63 s on 32 vCPUs (AMD EPYC).", "Together these used 43 vCPU-minutes."]}}